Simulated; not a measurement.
{"formula": "NaNpI6", "space_group": "R-3", "property": "relaxed structure and formation energy", "method": {"name": "r²SCAN+U (U = 1 eV on Np)", "program": "dft", "known_error": "On 18 oxides and halides of Np and Pu in our tests, each left out of the fit of its elements' energies, it missed measured formation enthalpies by 0.04 eV per atom on average, but, partly against estimated enthalpies, it put some halides 0.05 to 0.27 too low."}, "notes": ["A learned potential took the relaxation's first steps, and DFT finished it. No distortion of lower symmetry was looked for, except any that an order of spins or orbitals brings, so the crystal may be unstable against one.", "The values with spin–orbit coupling rest on a further run, with no atom moved and the spins started along c. All the others leave it out.", "The hull is built from a list of measured and predicted phases of these elements, in the same method. Most of those were relaxed by a learned potential and then loosely by DFT, which in a few left the potential's cell as it was.", "The energies of the metals with a U, and of O₂, F₂ and Cl₂, each have a shift that is fitted to measured formation enthalpies.", "In our tests on halides, partly against estimated enthalpies, the method favoured trivalent Np too much, by up to 0.25 eV per atom, which bears on the energy above the hull.", "The formation energy is relative to bcc Na, Np's fitted energy and solid I₂.", "Our list of phases has no other structure of this formula, so none was compared.", "The moments on neptunium are the spins alone, without the orbital moment, which opposes the spin and is usually as large or larger. The real moments on neptunium, and their order, may be quite different, or they may vanish.", "Neptunium has no stable isotope, so this crystal is radioactive.", "Its gap is called direct or indirect in the zone of the magnetic cell, which is twice as large as the crystal's primitive cell and folds its bands.", "The formation energy isn't corrected for spin–orbit coupling.", "In our tests on NpO₂ and PuO₂, the gap in r²SCAN+U was 0.9 to 1.4 eV too narrow (against the measured gaps in McCleskey et al., J. Appl. Phys. 113, 013515, 2013).", "r²SCAN+U can choose the wrong magnetic order, or give one to a crystal that really has none."], "caution": "Some of these results are doubtful; see the notes after them.", "values": {"formation_energy_eV_per_atom": -0.954, "energy_above_hull_meV_per_atom": 143, "band_gap_eV": 0.3, "gap_is_direct": false, "least_direct_gap_eV": 0.33, "density_g_per_cm3": 4.88, "volume_Å3_per_atom": 43.45, "magnetic_order": "antiferromagnetic", "kind_of_order_is_decided_in_this_method": true, "net_moment_μB_per_formula_unit": 0.0, "band_gap_with_spin_orbit_eV": 0.27, "dimensions_of_bonding": 3, "is_polar": false, "nearest_neighbours_Å": {"Np–I": 2.97, "Na–I": 3.23}, "neighbours": {"Na": "6 I at 3.23 Å [NaI₆ octahedron]", "Np": "6 I at 2.97 Å [NpI₆ octahedron]", "I": "1 Np at 2.97 Å and 1 Na at 3.23 Å"}, "lowest_mixture_of_other_formulas": [{"formula": "NpI3", "space_group": "Cmcm", "share_of_atoms": 0.5, "formation_energy_eV_per_atom": -1.453, "structure_is_from": "the Materials Project"}, {"formula": "NaI", "space_group": "Fm-3m", "share_of_atoms": 0.25, "formation_energy_eV_per_atom": -1.484, "structure_is_from": "the Materials Project"}, {"formula": "I2", "share_of_atoms": 0.25}], "energy_above_that_mixture_meV_per_atom": 143}, "structure": {"cell": {"a": 7.46, "c": 21.636}, "sites": [["Na", "3a", 0, 0, 0], ["Np", "3b", 0, 0, 0.5], ["I", "18f", 0.0199, 0.3309, 0.4192]], "relaxed_in": "r²SCAN+U (U = 1 eV on Np)", "before_relaxation": {"source": "a calculated one from the Alexandria database", "space_group": "R-3", "cell": {"a": 7.731, "c": 21.038}, "sites": [["Na", "3a", 0, 0, 0], ["Np", "3b", 0, 0, 0.5], ["I", "18f", 0.0134, 0.3171, 0.4197]]}}, "notes_on_the_results": {"notes": ["Through its 6 I, Na shares corners with 6 Np. Through its 6 I, Np shares corners with 6 Na.", "In its magnetic order, a distortion strains the crystal by up to 0.2% and shifts atoms by up to 0.01 Å, which is averaged out in the structure that is given.", "Occupations of the f shells' natural orbitals, out of 1 for each spin, with U = 1 eV on Np: Np, majority 1.00 × 2, 0.69, 0.64, 0.12, 0.07 × 2 and minority 0.09, 0.08, 0.07, 0.04 × 2, 0.02, 0.00. These 5f orbitals are found without spin–orbit coupling, which would mix them, so the real states are combinations of them.", "The electrons with a U may settle in several states, and this is the lowest that a search found in this cell.", "Spin–orbit coupling changes the gap by at most a third, and on average narrows the direct gaps by under a third of the least one, so the bands are taken not to be inverted by it."]}, "run_times": {"relaxation_and_ground_state": ["The learned potential PET-OMat, first guess at the structure, which DFT may not use (8 atoms): 10 s on 4 vCPUs (AMD EPYC).", "r²SCAN+U single point, 14 runs (spin-polarised): from 42 s (8 atoms, 3×3×3 k-mesh) to 1.9 min (8 atoms, 128 k-points) on 4 vCPUs (Intel Xeon), summing to 17 min.", "r²SCAN+U single point, 2 runs (16 atoms, 32 k-points, spin-polarised, light settings): 46 to 68 s each on 16 vCPUs (Intel Xeon).", "r²SCAN+U search for the lowest filling of the orbitals, 2 runs (spin-polarised, light settings): 64 s (16 atoms, 4 k-points) and 4.8 min (8 atoms, 2×2×2 k-mesh) on 4 vCPUs (Intel Xeon).", "r²SCAN+U relaxation, 4 runs (spin-polarised): from 51 s (8 atoms, 5×5×5 k-mesh, 2 steps) to 7.7 min (16 atoms, 64 k-points, 5 steps) on 16 vCPUs (Intel Xeon), summing to 12 min.", "r²SCAN+U single point with band energies, 4 runs (16 atoms, spin-polarised): from 69 s (18 k-points, bands at 14 k-points) to 3.7 min (64 k-points, bands at 144 k-points) on 16 vCPUs (Intel Xeon), summing to 10 min.", "r²SCAN+U+SOC single point with band energies (16 atoms, 18 k-points, bands at 14 k-points): 14 min on 16 vCPUs (Intel Xeon).", "r²SCAN+U+SOC single point with band energies (16 atoms, 18 k-points, with a search for the band edges over many further k-points): 54 min on 32 vCPUs (Intel Xeon).", "Together these used 40 vCPU-hours."]}}